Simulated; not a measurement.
{"formula": "NaLi3Pa2Te6", "space_group": "C2/m", "property": "effective masses", "method": {"name": "r²SCAN+rVV10 without spin–orbit coupling or phonons, as the bare bands' conductivity masses, averaged over each edge's carriers at 300 K", "program": "The DFT code and BoltzTraP2 26.3.1"}, "notes": ["A carrier's mass is the harmonic mean over directions.", "The distance to the next band is the least at one k-point, among the states within 0.1 eV of the edge.", "The masses are averaged over magnetic domains.", "The moments are held in their order, which a real crystal may have lost at 300 K. Another order, even of nearly the same energy, can halve or double a heavy mass.", "Values are capped at 50 mₑ. A heavier mass is only rough, and the interpolation's noise can make it far too light.", "In reality an actinide's 5f bands are much changed by spin–orbit coupling and by correlation, which are left out, so the figures for any edge that is made of them are only a rough guide.", "The remaining notes are on the crystal's structure and ground state.", "Few compounds of Pa have been made, so a missing competing phase is likelier than usual.", "A partly filled 5f shell has several states in r²SCAN, and a calculation can end in one that is up to 0.1 eV per atom above the lowest, with another gap and another ranking of the magnetic orders.", "With moments on an open 5f shell, the gap in r²SCAN+rVV10 was typically one to two thirds of HSE06's in our tests, both without spin–orbit coupling, which may narrow them.", "With spin–orbit coupling a gap in r²SCAN+rVV10 is usually too narrow, so it needn't be nearer the real one than the gap without.", "r²SCAN+rVV10 can choose the wrong magnetic order, or give one to a crystal that really has none."], "caution": "Some of these results are doubtful; see the notes after them.", "values": {"electron_mass_mₑ": 3.6, "electron_masses_by_direction_mₑ": {"along c": 1.4, "along b": 11, "normal to the bc plane": 27}, "electron_density_of_states_mass_mₑ": 4.2, "effective_density_of_conduction_states_at_300_K_per_cm3": 2.2e+20, "distance_to_the_next_conduction_band_of_its_spin_eV": 0.03, "hole_mass_mₑ": "over 50", "hole_masses_by_direction_mₑ": {"at 27° from [101]": "over 50", "along b": "over 50", "at 14° from [10−1]": "over 50"}, "hole_density_of_states_mass_mₑ": 22, "effective_density_of_valence_states_at_300_K_per_cm3": 2.6e+21, "distance_to_the_next_valence_band_of_its_spin_eV": 0.03}, "structure": {"cell": {"a": 18.76, "b": 4.412, "c": 8.754, "beta": 102.66}, "sites": [["Na", "2a", 0, 0, 0], ["Li", "2c", 0, 0, 0.5], ["Li", "4i", 0.3401, 0, 0.1615], ["Pa", "4i", 0.3427, 0, 0.6777], ["Te", "4i", 0.1689, 0, 0.5814], ["Te", "4i", 0.1746, 0, 0.087], ["Te", "4i", 0.497, 0, 0.2627]], "relaxed_in": "r²SCAN+rVV10", "starting_structure": "a calculated one from the Alexandria database"}, "ground_state": {"method": "r²SCAN+rVV10", "program": "dft", "energy_above_hull_meV_per_atom": 40, "magnetic_order": "antiferromagnetic"}, "notes_on_the_results": {"notes": ["Holes: 160 mₑ at 27° from [101], 220 along b and 770 at 14° from [10−1], with a harmonic mean of 250. Their density-of-states mass, with all bands and valleys, is 21.8 mₑ. At the edge's own wavevector, the next band of its spin lies 0.05 eV lower. Among the states within 0.1 eV of the edge, that vertical distance falls to about 0.03 eV.", "The gap of these bands, 0.64 eV, is well under HSE06's, 1.47, so their edges may be other states than the real ones, or have other shapes.", "The magnetic cell is twice as large as the crystal's primitive cell. That folds the bands, so the next band can be the same one, brought from another wavevector.", "The remaining notes are on the crystal's structure and ground state.", "The ground state's moments on protactinium are the spins alone, without the orbital moments that spin–orbit coupling brings. The real moments on protactinium, and their order, may be quite different, or they may vanish.", "Against the structure on which the magnetic orders were first compared, the lowest one's relaxation strains the crystal by up to 2.7%.", "The ground state's band edges weren't searched for again with spin–orbit coupling, so its gap with that may be too wide."], "on_the_method": {"known_error": "We have no test on magnets or on bands as narrow as its electrons' and holes', whose masses depend strongly on the functional, and whose real carriers often hop as small polarons."}}, "run_times": {"this_property": ["r²SCAN+rVV10 single point with band energies, 6 runs (24 atoms, 64 k-points, spin-polarised): from 1.9 min (bands at 1 k-point) to 9.8 min (bands at 320 k-points) on 16 vCPUs (Intel Xeon), summing to 29 min.", "BoltzTraP2, band interpolation and Boltzmann transport (24 atoms, 20 bands, 462 irreducible k-points): 7 s on 4 vCPUs (AMD EPYC).", "Together these used 7.6 vCPU-hours."]}}